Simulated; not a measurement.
{"formula": "Mg3CoCl8", "space_group": "R-3m", "property": "orbital make-up of the electronic states", "method": {"name": "r²SCAN+U+rVV10 (U = 2.3 eV on Co), with Löwdin's projections of the states", "program": "our DFT code", "known_error": "In our tests on eleven compounds of Cr to Ni, VASP's U, which acts on other orbitals than our DFT code's, gave the d states 1 to 9 points more of the valence edge, in one made the lowest empty state another band's, and moved the d states' centre up by up to 0.4 eV and the anion's p down by up to 0.6 in the five where those were compared, while another choice of orbitals often changes a share by 10 to 60% of itself."}, "notes": ["Our DFT code projects the states on free atoms' orbitals, made orthogonal by Löwdin's method, and our own script averages over energy, so counts and shares are approximate.", "A shell's centre is the mean energy of the middle 80% of its filled states, over all its element's atoms, and its marks are the means around their 10% and 90% points. Its count includes its share of the bonds, so a formally empty shell has one too.", "Energies are from the valence-band top, and states are counted down to −12 eV, or −17 for Cl 3p. A shell may have gaps between its marks, so its centre is a mean and needn't be a level. Weight in a distant band can pull a mark far out, and the centre too.", "The U lowers the filled states of the shell that it acts on and raises the empty ones, so these figures depend on its size.", "The shares of the highest filled and the lowest empty state are means over any states that are degenerate with them. Those within 0.3 eV can differ, since a flatter band nearby can outweigh that state.", "The rest of the states lies in shells that aren't named, such as most elements' outer s, or in no orbital, as between the atoms. Most metals' empty p shells aren't projected on, so their neighbours' counts and shares take in part of that weight.", "The remaining notes are on the crystal's structure and ground state.", "In our tests on five chlorides and bromides, the gap in r²SCAN with a U was up to 1.5 eV too narrow.", "r²SCAN+U+rVV10 can choose the wrong magnetic order, or give one to a crystal that really has none."], "caution": "The crystal's structure or ground state is in some doubt; see the notes after the results.", "values": {"filled_shells": {"Co 3d": {"electrons_per_atom": 7.2, "centre_eV": -2.82, "lower_mark_eV": -4.6, "upper_mark_eV": -0.5}, "Cl 3p": {"electrons_per_atom": 5.7, "centre_eV": -1.94, "lower_mark_eV": -3.6, "upper_mark_eV": -0.7}}, "shares_within_0.3_eV_of_the_valence_band_top_percent": {"Cl 3p": 82, "Co 3d": 17, "the rest": 1}, "shares_within_0.3_eV_of_the_conduction_band_bottom_percent": {"Co 3d": 95, "Cl 3p": 3, "the rest": 2}, "shares_of_the_highest_filled_state_percent": {"Cl 3p": 83, "Co 3d": 16, "the rest": 1}, "shares_of_the_lowest_empty_state_percent": {"Co 3d": 95, "Cl 3p": 3, "the rest": 3}}, "structure": {"cell": {"a": 7.209, "c": 17.446}, "sites": [["Mg", "9d", 0.5, 0, 0.5], ["Co", "3b", 0, 0, 0.5], ["Cl", "6c", 0, 0, 0.2452], ["Cl", "18h", 0.1647, 0.8353, 0.5777]], "relaxed_in": "r²SCAN+U+rVV10 (U = 2.3 eV on Co)", "starting_structure": "a calculated one from the Alexandria database"}, "ground_state": {"method": "r²SCAN+U+rVV10", "program": "our DFT code", "energy_above_hull_meV_per_atom": 2, "magnetic_order": "antiferromagnetic"}, "notes_on_the_results": {"notes": ["The remaining notes are on the crystal's structure and ground state.", "The crystal's relaxation began in space group C2/m with 12 atoms in the primitive cell, and ended within 0.03 Å of the higher symmetry of space group R-3m.", "The spins lie 7.2 Å or more apart and hardly couple, so they would be paramagnetic at all but the lowest temperatures.", "The electrons with a U may settle in several states, and this is the lowest that a search found in this cell."]}, "run_times": {"this_property": ["Our DFT code, r²SCAN+U+rVV10 single point with density of states (24 atoms, 48 k-points, 384-point k-mesh for the density of states, spin-polarised): 5.3 min on 16 vCPUs (Intel Xeon)."]}}